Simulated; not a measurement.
{"formula": "Ag2RuF8", "space_group": "C2/m", "property": "lattice thermal conductivity", "of": {"temperature_K": 600}, "method": {"name": "the phonons' Boltzmann equation by relaxation times, with three-phonon and isotope scattering but none by electrons or spins, and wave-like tunnelling between branches, on forces from r²SCAN", "program": "The DFT code and phono3py 4.13, with our own scripts for the force constants", "known_error": "In our tests near 300 K, some in PBEsol, crystals that were too anharmonic for this method or had imaginary modes came out at 0.3 to 4 times the measured value."}, "notes": ["The crystal is taken as perfectly ordered, and any mixing of its elements on one kind of site, as in a solid solution, would usually lower the conductivity, and greatly if their masses differ widely.", "The forces are those of the antiferromagnetic state that was calculated, at 0 K. Heat that the spins carry is left out, and so is their scattering of phonons. That scattering would lower the lattice's part, above all where the spins are disordered. In r²SCAN the crystal has no gap, or one of under 0.1 eV. Heat that electrons carry, which is most of a good metal's, is left out, and so is their scattering of phonons. In our test, InAs, InSb and black phosphorus, whose calculated gaps are under 0.1 eV, came within 13% of their measured conductivities. Cu, TiC and θ-TaN came within 15% of the lattice's part in published calculations that have that scattering, but W was 4 times as high. Al was about 2 to 3.5 times as high as published even without it. TiN, HfN, TaC and NbC, which were checked for their high values, were 4 to 9 times as high as published lattice parts.", "An element's sites are numbered in the order in which the structure lists them.", "The supercells' electrons are smeared by 0.2 eV, which weakens any anomaly that comes from the Fermi surface.", "Wavevectors q are in the reciprocal axes of the conventional cell.", "The remaining notes are on the crystal's structure and ground state.", "Without a U, r²SCAN can turn an insulating oxide or halide with moments into a metal.", "r²SCAN can give a metal moments that are too large, or that the real one lacks, and can choose the wrong order."], "caution": "Some of these results are doubtful; see the notes after them.", "structure": {"cell": {"a": 9.942, "b": 7.578, "c": 4.384, "beta": 91.17}, "sites": [["Ag", "4i", 0.3758, 0, 0.2441], ["Ru", "2a", 0, 0, 0], ["F", "4i", 0.1488, 0, 0.271], ["F", "4i", 0.395, 0, 0.7448], ["F", "8j", 0.0859, 0.1765, 0.7785]], "relaxed_in": "r²SCAN", "starting_structure": "a calculated one from the Alexandria database"}, "values": {"conductivity_W_per_m_K": null}, "ground_state": {"method": "r²SCAN", "program": "dft", "energy_above_hull_meV_per_atom": 42, "magnetic_order": "antiferromagnetic", "kind_of_order_is_decided_in_this_method": false}, "notes_on_the_results": {"notes": ["The conductivity isn't settled, since the fitted force constants give imaginary phonons, among them a long sound wave of 4i cm⁻¹ at q = (0, 1/7, 0) (in the Brillouin zone of C2/m), with 42% of its kinetic energy on F (23% on F3 and 12% on F1), 40% on Ag and 18% on Ru, which may be the fit's error or a real instability.", "With the imaginary modes simply left out, phono3py gives 0.71 W/(m K) at 600 K, as a mean over directions, with principal values from 0.46 to 1.1. That is by relaxation times and tunnelling, and without four-phonon scattering. It may be far off, and counts as no value. In our test in DFT, five real crystals with modes of up to 110i cm⁻¹ came out at 0.3 to 1.9 times their measured conductivities.", "In its harmonic spectrum, by frozen waves, a mode at Γ or on the zone's boundary is too soft, beside the calculation's noise, to be sure of its frequency or that it's real.", "The remaining notes are on the crystal's structure and ground state.", "The magnetic order is undecided, since the lowest states are too close to rank with confidence.", "The ground state leaves out spin–orbit coupling, which is strong on Ru, and can change or remove the moments, and with them the order and any gap."]}, "run_times": {"this_property": ["Drawing of randomly displaced supercells: 3 s on 4 vCPUs (AMD EPYC).", "r²SCAN single point, 68 runs (spin-polarised): from 50 s (66 atoms, 24 k-points) to 9.3 min (88 atoms, 24 k-points) on 16 vCPUs, summing to 3.0 h.", "phono3py, harmonic phonons, after a fit of force constants to given forces (11 atoms, 770 q-points): 56 s on 16 vCPUs (AMD EPYC).", "phono3py, phonon Boltzmann transport by relaxation times with three-phonon scattering, after a fit of force constants to given forces (11 atoms, 770 q-points): 3.9 min on 16 vCPUs (AMD EPYC).", "Together these used 50 vCPU-hours."]}}